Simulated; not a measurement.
{"series": "Capture at the levels of As_Si–B_Si in α-quartz SiO₂", "what_changes": "the charge", "about": "These values are gathered from the members' own records, and the series may have further members that aren't given here. A pair of members is compared in the methods that have both. The methods disagree on it if two put it in opposite orders, each by more than any stated margin, and it's otherwise too close to tell if one is within that margin. Signs are counted likewise. A percentage is null where the mean size is within the margin. Agreement between methods doesn't show that they're right.", "quantities": [{"quantity": "the level above the valence band, in eV", "methods_and_checks": ["DFT, in supercells of 120 to 224 sites, with the screened hybrid HSE06, r²SCAN with 1/ε∞ of exact exchange (DD-r²SCAN), the middle-range hybrid HISS and plain r²SCAN. Each has its own band edges and its own curves, along the line between the two charges' minima. A small v is a vacancy. HSE06's levels passed their lab check, missing 55 measured ones, mostly in Si, Ge and GaN, by 0.13 eV on average (10% of the gap), while HISS's and r²SCAN's failed it. HSE06's differences within a host missed by 0.14 eV, nearly their own mean size, its only three in oxides were about 0.4 eV too shallow, and no gate oxide or silicon nitride was checked."], "members": [{"member": "(+1/0)", "note": "Its own record has further notes.", "HSE06": 0.74, "HISS": 1.27, "r²SCAN": 0.09}, {"member": "(0/-1)", "note": "-1 is never the stable charge. Its own record has further notes.", "HSE06": 5.47, "DD-r²SCAN": 7.33, "HISS": 6.37, "r²SCAN": 4.42}, {"member": "(-1/-2)", "note": "-1 is never the stable charge. Its own record has further notes.", "HSE06": 5.22, "DD-r²SCAN": 7.14, "HISS": 5.98, "r²SCAN": 4.41}]}, {"quantity": "the mean of the two charges' relaxation energies, in eV", "methods_and_checks": ["DFT, in supercells of 120 to 224 sites, with the screened hybrid HSE06, r²SCAN with 1/ε∞ of exact exchange (DD-r²SCAN), the middle-range hybrid HISS and plain r²SCAN. Each has its own band edges and its own curves, along the line between the two charges' minima. A small v is a vacancy. These missed their lab check: 20 in HSE06, mostly in GaN, were too large by 0.17 eV on average (53% of their mean), as an offset and not a factor, though changes within a host were good to 28%."], "members": [{"member": "(+1/0)", "note": "Its own record has further notes. HSE06's and r²SCAN's rest on an extended curve.", "HSE06": 1.36, "DD-r²SCAN": 1.91, "HISS": 1.7}, {"member": "(0/-1)", "note": "-1 is never the stable charge. Its own record has further notes. In r²SCAN the relaxation energy of As_Si–B_Si(-1) is from a calculated point that the curves leave out, where the carrier has partly spread.", "HSE06": 2.62, "DD-r²SCAN": 3.06, "HISS": 2.95, "r²SCAN": 2.46}, {"member": "(-1/-2)", "note": "-1 is never the stable charge. Its own record has further notes.", "HSE06": 2.03, "HISS": 2.23, "r²SCAN": 1.88}]}, {"quantity": "the classical barrier to capturing an electron, in eV, where the level is in the gap and the curves give one under 2.5", "methods_and_checks": ["DFT, in supercells of 120 to 224 sites, with the screened hybrid HSE06, r²SCAN with 1/ε∞ of exact exchange (DD-r²SCAN), the middle-range hybrid HISS and plain r²SCAN. Each has its own band edges and its own curves, along the line between the two charges' minima. A small v is a vacancy. These missed their lab check: half of 16 in HSE06 were 0.12 to 2.3 eV where the measured activation energy is under 0.09, so a high one doesn't show that the real capture is slow."], "members": [{"member": "(+1/0)", "note": "Its own record has further notes. HSE06's is over 2.5."}, {"member": "(0/-1)", "note": "-1 is never the stable charge. Its own record has further notes. r²SCAN's rests on an extended curve.", "HSE06": 0.01, "DD-r²SCAN": 0.02, "HISS": 0.03, "r²SCAN": 0.07}, {"member": "(-1/-2)", "note": "-1 is never the stable charge. Its own record has further notes.", "r²SCAN": 0.06}]}, {"quantity": "the classical barrier to capturing a hole, in eV, where the level is in the gap and the curves give one under 2.5", "methods_and_checks": ["DFT, in supercells of 120 to 224 sites, with the screened hybrid HSE06, r²SCAN with 1/ε∞ of exact exchange (DD-r²SCAN), the middle-range hybrid HISS and plain r²SCAN. Each has its own band edges and its own curves, along the line between the two charges' minima. A small v is a vacancy. These missed their lab check: half of 16 in HSE06 were 0.12 to 2.3 eV where the measured activation energy is under 0.09, so a high one doesn't show that the real capture is slow."], "members": [{"member": "(+1/0)", "note": "Its own record has further notes. HSE06's, DD-r²SCAN's, HISS's and r²SCAN's rest on an extended curve.", "HSE06": 0.04, "HISS": 0.02}, {"member": "(0/-1)", "note": "-1 is never the stable charge. Its own record has further notes."}, {"member": "(-1/-2)", "note": "-1 is never the stable charge. Its own record has further notes. HSE06's is not found, as too few points count. r²SCAN's rests on an extended curve."}]}]}